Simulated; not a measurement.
{"formula": "Ba3Si6O9N4", "space_group": "P3", "property": "shifts of the vibrations at Γ with pressure", "method": {"name": "harmonic modes at Γ, from force constants by perturbation theory in r²SCAN, in cells with 2% less and more volume, with the shape and atoms relaxed", "program": "The DFT code, with our own scripts for the modes and their slopes", "known_error": "In our tests on 14 insulators without moments, half of 62 measured slopes, all under 10 cm⁻¹ per GPa, were met within 0.4, and nine in ten within 1.1."}, "notes": ["A Grüneisen parameter is −d ln ν/d ln V, and a slope is that times the frequency over the bulk modulus, both at zero pressure and 0 K.", "In our tests, two codes' Grüneisen parameters differed by up to 0.15 for lines above 170 cm⁻¹, and mostly by up to 0.4 for those from 90 to 150, and none under 90 was compared. For a line near 90 cm⁻¹ that pressure softens fast, they were −5.9 and −4.4.", "Polar modes are taken at their transverse frequencies.", "The remaining notes are on the crystal's structure and ground state.", "The gap in r²SCAN is typically 20 to 30% too narrow, by our tests."], "values": {"highest_mode_slope_cm-1_per_GPa": 6.4, "highest_mode_gruneisen_parameter": 0.55, "least_gruneisen_parameter_of_modes_from_50_cm-1": 0.18, "modes": [{"frequency_cm-1": 68, "symmetry": "A", "allowed_in": "Raman and infrared", "gruneisen_parameter": 2.7, "slope_cm-1_per_GPa": 2.0, "kinetic_energy_and_motion": "Ba 95%"}, {"frequency_cm-1": 88, "symmetry": "E", "allowed_in": "Raman and infrared", "gruneisen_parameter": 1.0, "slope_cm-1_per_GPa": 0.9, "kinetic_energy_and_motion": "Ba 40%, O 22%, Si 22%"}, {"frequency_cm-1": 91, "symmetry": "A", "allowed_in": "Raman and infrared", "gruneisen_parameter": 2.3, "slope_cm-1_per_GPa": 2.4, "kinetic_energy_and_motion": "Ba 97%"}, {"frequency_cm-1": 106, "symmetry": "E", "allowed_in": "Raman and infrared", "gruneisen_parameter": 1.6, "slope_cm-1_per_GPa": 1.9, "kinetic_energy_and_motion": "Ba 91%"}, {"frequency_cm-1": 118, "symmetry": "E", "allowed_in": "Raman and infrared", "gruneisen_parameter": 1.7, "slope_cm-1_per_GPa": 2.3, "kinetic_energy_and_motion": "Ba 87%"}, {"frequency_cm-1": 136, "symmetry": "A", "allowed_in": "Raman and infrared", "gruneisen_parameter": 2.4, "slope_cm-1_per_GPa": 3.6, "kinetic_energy_and_motion": "Ba 46%, O 30%, Si 16%"}, {"frequency_cm-1": 142, "symmetry": "E", "allowed_in": "Raman and infrared", "gruneisen_parameter": 1.6, "slope_cm-1_per_GPa": 2.4, "kinetic_energy_and_motion": "O 72%"}, {"frequency_cm-1": 171, "symmetry": "A", "allowed_in": "Raman and infrared", "gruneisen_parameter": 1.28, "slope_cm-1_per_GPa": 2.4, "kinetic_energy_and_motion": "O 73%"}, {"frequency_cm-1": 171, "symmetry": "E", "allowed_in": "Raman and infrared", "gruneisen_parameter": 1.86, "slope_cm-1_per_GPa": 3.5, "kinetic_energy_and_motion": "O 49%, N 25%"}, {"frequency_cm-1": 214, "symmetry": "A", "allowed_in": "Raman and infrared", "gruneisen_parameter": 1.46, "slope_cm-1_per_GPa": 3.5, "kinetic_energy_and_motion": "O 64%, N 18%, Si 16%"}, {"frequency_cm-1": 251, "symmetry": "E", "allowed_in": "Raman and infrared", "gruneisen_parameter": 1.04, "slope_cm-1_per_GPa": 2.9, "kinetic_energy_and_motion": "O 67%, Si 26%"}, {"frequency_cm-1": 256, "symmetry": "A", "allowed_in": "Raman and infrared", "gruneisen_parameter": 1.18, "slope_cm-1_per_GPa": 3.4, "kinetic_energy_and_motion": "O 56%, Si 24%, N 20%"}, {"frequency_cm-1": 290, "symmetry": "E", "allowed_in": "Raman and infrared", "gruneisen_parameter": 0.89, "slope_cm-1_per_GPa": 2.9, "kinetic_energy_and_motion": "O 80%"}, {"frequency_cm-1": 305, "symmetry": "A", "allowed_in": "Raman and infrared", "gruneisen_parameter": 0.57, "slope_cm-1_per_GPa": 1.9, "kinetic_energy_and_motion": "O 60%, Si 35%"}, {"frequency_cm-1": 315, "symmetry": "E", "allowed_in": "Raman and infrared", "gruneisen_parameter": 0.67, "slope_cm-1_per_GPa": 2.3, "kinetic_energy_and_motion": "O 82%"}, {"frequency_cm-1": 315, "symmetry": "A", "allowed_in": "Raman and infrared", "gruneisen_parameter": 0.38, "slope_cm-1_per_GPa": 1.3, "kinetic_energy_and_motion": "O 79%"}, {"frequency_cm-1": 346, "symmetry": "E", "allowed_in": "Raman and infrared", "gruneisen_parameter": 0.32, "slope_cm-1_per_GPa": 1.2, "kinetic_energy_and_motion": "O 65%, Si 30%"}, {"frequency_cm-1": 366, "symmetry": "E", "allowed_in": "Raman and infrared", "gruneisen_parameter": 0.29, "slope_cm-1_per_GPa": 1.2, "kinetic_energy_and_motion": "O 51%, Si 40%"}, {"frequency_cm-1": 369, "symmetry": "A", "allowed_in": "Raman and infrared", "gruneisen_parameter": 0.9, "slope_cm-1_per_GPa": 3.7, "kinetic_energy_and_motion": "O 77%, Si 21%"}, {"frequency_cm-1": 393, "symmetry": "A", "allowed_in": "Raman and infrared", "gruneisen_parameter": 0.63, "slope_cm-1_per_GPa": 2.7, "kinetic_energy_and_motion": "O 65%, Si 21%"}, {"frequency_cm-1": 396, "symmetry": "E", "allowed_in": "Raman and infrared", "gruneisen_parameter": 0.21, "slope_cm-1_per_GPa": 0.9, "kinetic_energy_and_motion": "Si 35%, O 33%, N 32%"}, {"frequency_cm-1": 429, "symmetry": "A", "allowed_in": "Raman and infrared", "gruneisen_parameter": 0.21, "slope_cm-1_per_GPa": 1.0, "kinetic_energy_and_motion": "Si 55%, O 38%"}, {"frequency_cm-1": 434, "symmetry": "E", "allowed_in": "Raman and infrared", "gruneisen_parameter": 0.18, "slope_cm-1_per_GPa": 0.8, "kinetic_energy_and_motion": "O 56%, Si 37%"}, {"frequency_cm-1": 471, "symmetry": "A", "allowed_in": "Raman and infrared", "gruneisen_parameter": 0.42, "slope_cm-1_per_GPa": 2.2, "kinetic_energy_and_motion": "Si 47%, O 43%"}, {"frequency_cm-1": 481, "symmetry": "E", "allowed_in": "Raman and infrared", "gruneisen_parameter": 0.23, "slope_cm-1_per_GPa": 1.2, "kinetic_energy_and_motion": "O 39%, Si 37%, N 24%"}, {"frequency_cm-1": 519, "symmetry": "A", "allowed_in": "Raman and infrared", "gruneisen_parameter": 0.31, "slope_cm-1_per_GPa": 1.8, "kinetic_energy_and_motion": "N 52%, Si 25%, O 23%"}, {"frequency_cm-1": 556, "symmetry": "A", "allowed_in": "Raman and infrared", "gruneisen_parameter": 0.28, "slope_cm-1_per_GPa": 1.7, "kinetic_energy_and_motion": "N 54%, Si 24%, O 22%"}, {"frequency_cm-1": 632, "symmetry": "E", "allowed_in": "Raman and infrared", "gruneisen_parameter": 0.36, "slope_cm-1_per_GPa": 2.5, "kinetic_energy_and_motion": "Si 72%, O 19%"}, {"frequency_cm-1": 639, "symmetry": "A", "allowed_in": "Raman and infrared", "gruneisen_parameter": 0.39, "slope_cm-1_per_GPa": 2.8, "kinetic_energy_and_motion": "Si 66%, O 20%"}, {"frequency_cm-1": 686, "symmetry": "E", "allowed_in": "Raman and infrared", "gruneisen_parameter": 0.43, "slope_cm-1_per_GPa": 3.3, "kinetic_energy_and_motion": "Si 54%, O 37%"}, {"frequency_cm-1": 756, "symmetry": "A", "allowed_in": "Raman and infrared", "gruneisen_parameter": 0.5, "slope_cm-1_per_GPa": 4.2, "kinetic_energy_and_motion": "Si 66%, O 25%"}, {"frequency_cm-1": 879, "symmetry": "E", "allowed_in": "Raman and infrared", "gruneisen_parameter": 0.6, "slope_cm-1_per_GPa": 5.8, "kinetic_energy_and_motion": "N 63%, Si 24%"}, {"frequency_cm-1": 891, "symmetry": "E", "allowed_in": "Raman and infrared", "gruneisen_parameter": 0.6, "slope_cm-1_per_GPa": 5.9, "kinetic_energy_and_motion": "N 76%, Si 20%"}, {"frequency_cm-1": 895, "symmetry": "A", "allowed_in": "Raman and infrared", "gruneisen_parameter": 0.71, "slope_cm-1_per_GPa": 7.1, "kinetic_energy_and_motion": "N 75%, Si 19%"}, {"frequency_cm-1": 954, "symmetry": "A", "allowed_in": "Raman and infrared", "gruneisen_parameter": 0.49, "slope_cm-1_per_GPa": 5.2, "kinetic_energy_and_motion": "O 62%, Si 28%; stretches Si–O"}, {"frequency_cm-1": 959, "symmetry": "E", "allowed_in": "Raman and infrared", "gruneisen_parameter": 0.65, "slope_cm-1_per_GPa": 7.0, "kinetic_energy_and_motion": "O 57%, Si 36%; stretches Si–O"}, {"frequency_cm-1": 963, "symmetry": "A", "allowed_in": "Raman and infrared", "gruneisen_parameter": 0.52, "slope_cm-1_per_GPa": 5.6, "kinetic_energy_and_motion": "O 47%, Si 29%, N 23%; stretches Si–O"}, {"frequency_cm-1": 965, "symmetry": "E", "allowed_in": "Raman and infrared", "gruneisen_parameter": 0.59, "slope_cm-1_per_GPa": 6.3, "kinetic_energy_and_motion": "N 44%, O 32%, Si 23%"}, {"frequency_cm-1": 981, "symmetry": "E", "allowed_in": "Raman and infrared", "gruneisen_parameter": 0.65, "slope_cm-1_per_GPa": 7.0, "kinetic_energy_and_motion": "O 35%, Si 34%, N 31%; stretches Si–O"}, {"frequency_cm-1": 1010, "symmetry": "A", "allowed_in": "Raman and infrared", "gruneisen_parameter": 0.37, "slope_cm-1_per_GPa": 4.1, "kinetic_energy_and_motion": "N 47%, O 30%, Si 23%; stretches Si–O"}, {"frequency_cm-1": 1012, "symmetry": "E", "allowed_in": "Raman and infrared", "gruneisen_parameter": 0.3, "slope_cm-1_per_GPa": 3.3, "kinetic_energy_and_motion": "O 59%, Si 22%, N 19%; stretches Si–O"}, {"frequency_cm-1": 1044, "symmetry": "A", "allowed_in": "Raman and infrared", "gruneisen_parameter": 0.55, "slope_cm-1_per_GPa": 6.4, "kinetic_energy_and_motion": "O 57%, Si 42%; stretches Si–O"}], "bulk_modulus_GPa": 90, "percent_change_of_axes_for_1_percent_of_volume": {"a": 0.23, "c": 0.53}}, "structure": {"cell": {"a": 7.256, "c": 6.796}, "sites": [["Ba", "1a", 0, 0, 0], ["Ba", "1b", "1/3", "2/3", 0.1277], ["Ba", "1c", "2/3", "1/3", 0.1891], ["Si", "3d", 0.0403, 0.7868, 0.4843], ["Si", "3d", 0.451, 0.0738, 0.6962], ["O", "3d", 0.0097, 0.7205, 0.257], ["O", "3d", 0.1188, 0.4107, 0.5447], ["O", "3d", 0.3924, 0.016, 0.9226], ["N", "1a", 0, 0, 0.5333], ["N", "3d", 0.4251, 0.2942, 0.6319]], "relaxed_in": "r²SCAN", "starting_structure": "a calculated one from the Materials Project"}, "ground_state": {"method": "r²SCAN", "program": "dft", "energy_above_hull_meV_per_atom": 0, "magnetic_order": "none"}, "notes_on_the_results": {"notes": ["A separate calculation of its harmonic spectrum, by frozen waves, found no imaginary mode at its own wavevectors."]}, "run_times": {"this_property": ["r²SCAN relaxation in a fixed cell, 5 runs (22 atoms, 150 k-points): from 16 s (2 steps) to 24 s (5 steps) on 16 vCPUs (AMD EPYC), summing to 97 s.", "r²SCAN DFPT Γ-point phonons with their ground state, 3 runs (22 atoms, 4×4×4 k-mesh): 40 to 50 s each on 16 vCPUs (AMD EPYC), summing to 2.3 min.", "Together these used 63 vCPU-minutes."]}}